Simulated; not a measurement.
{"formula": "Mo2Pd6Ag", "space_group": "P-6m2", "property": "plasma frequency and Fermi velocity", "method": {"name": "r²SCAN", "program": "The DFT code and BoltzTraP2 26.3.1", "known_error": "In our tests on 28 metals, its plasma frequencies missed the measured ones by 13% in the median and were mostly too high, most of all in the magnets Fe and FeSn, at 1.7 and 2.6 times the measured."}, "notes": ["BoltzTraP2 interpolated the bands from 168 irreducible k-points. The sums over the Fermi surface are at 300 K, without spin–orbit coupling. The plasma frequency is Drude's, unscreened. All electrons are taken to have one mean free path λ, which isn't calculated. Correlations that make electrons heavier are left out."], "values": {"plasma_frequency_eV": 5.63, "rms_fermi_velocity_1e5_m_per_s": 5.0, "resistivity_times_mean_free_path_1e-16_ohm_m2": 9.05, "lowest_plasma_frequency_eV": 3.56, "highest_plasma_frequency_eV": 6.42, "resistivity_times_mean_free_path_along_best_axis_1e-16_ohm_m2": 6.78, "resistivity_times_mean_free_path_along_worst_axis_1e-16_ohm_m2": 27.3}, "structure": {"cell": {"a": 2.788, "c": 20.611}, "sites": [["Mo", "2g", 0, 0, 0.3301], ["Pd", "2g", 0, 0, 0.1138], ["Pd", "2h", "1/3", "2/3", 0.2258], ["Pd", "2h", "1/3", "2/3", 0.4357], ["Ag", "1c", "1/3", "2/3", 0]], "relaxed_in": "r²SCAN", "starting_structure": "a calculated one from the Alexandria database"}, "ground_state": {"method": "r²SCAN", "program": "dft", "energy_above_hull_meV_per_atom": 71, "magnetic_order": "none"}, "notes_on_the_results": {"notes": ["The plasma frequency is 6.42 eV in the ab plane and 3.56 along c, with a root mean square of 5.63. On their own k-mesh, these sums have 0.75 states per eV and atom at the Fermi level.", "The resistivity times λ is 6.78 × 10⁻¹⁶ Ω m² in the ab plane and 27.3 along c, with a harmonic mean of 9.05."]}, "run_times": {"this_property": ["r²SCAN single point with band energies (9 atoms, 392 k-points, bands at 66 k-points): 41 s on 4 vCPUs (Intel Xeon).", "r²SCAN single point with band energies, 2 runs (9 atoms, 392 k-points): 10 s (bands at 168 k-points) and 21 s (bands at 320 k-points) on 16 vCPUs (AMD EPYC).", "BoltzTraP2, band interpolation and Boltzmann transport, 2 runs (9 atoms, 15 bands): 20 s (66 irreducible k-points) and 23 s (168 irreducible k-points) on 4 vCPUs (AMD EPYC).", "Together these used 14 vCPU-minutes."]}}